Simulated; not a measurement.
{"formula": "RbAuH3", "space_group": "I4/mmm", "property": "orbital make-up of the electronic states", "method": {"name": "r²SCAN, with Löwdin's projections of the states", "program": "our DFT code", "known_error": "In our tests on 61 crystals, our DFT code and VASP agreed within 0.05 eV on a centre and 1 point on a share nine times in ten, but another choice of orbitals often changes a share by 10 to 60% of itself, and typically moves a centre by 0.1 eV, or by 0.3 for an early metal's d and 0.7 for a metal's p."}, "notes": ["Our DFT code projects the states on free atoms' orbitals, made orthogonal by Löwdin's method, and our own script averages over energy, so counts and shares are approximate.", "A shell's centre is the mean energy of the middle 80% of its filled states, over all its element's atoms, and its marks are the means around their 10% and 90% points. Its count includes its share of the bonds, so a formally empty shell has one too.", "Energies are from the valence-band top, and states are counted down to −12 eV, or −17 for Rb 4p. A shell may have gaps between its marks, so its centre is a mean and needn't be a level. Weight in a distant band can pull a mark far out, and the centre too.", "The shares of the highest filled and the lowest empty state are means over any states that are degenerate with them. Those within 0.3 eV can differ, since a flatter band nearby can outweigh that state.", "These states are calculated without spin–orbit coupling, which would split Au 5d and Rb 4p.", "The remaining notes are on the crystal's structure and ground state.", "The gap in r²SCAN is typically 20 to 30% too narrow, by our tests."], "caution": "Some of these results are doubtful; see the notes after them.", "structure": {"cell": {"a": 6.092, "c": 8.739}, "sites": [["Rb", "4d", 0, 0.5, 0.25], ["Au", "2a", 0, 0, 0], ["Au", "2b", 0, 0, 0.5], ["H", "4e", 0, 0, 0.1891], ["H", "8h", 0.309, 0.309, 0]], "relaxed_in": "r²SCAN", "starting_structure": "a calculated one, made by putting other elements into a structure from the Materials Project or the Crystallography Open Database and relaxing it with the learned potential PET-OMat"}, "values": {"filled_shells": {"Rb 4p": {"electrons_per_atom": 6.0, "centre_eV": -10.47, "lower_mark_eV": -10.6, "upper_mark_eV": -10.3}, "Au 5d": {"electrons_per_atom": 9.6, "centre_eV": -3.3, "lower_mark_eV": -6.1, "upper_mark_eV": -1.9}, "H 1s": {"electrons_per_atom": 1.3, "centre_eV": -3.17, "lower_mark_eV": -6.7, "upper_mark_eV": -0.9}}, "shares_within_0.3_eV_of_the_valence_band_top_percent": {"H 1s": 44, "Au 5d": 25, "the rest": 31}, "shares_within_0.3_eV_of_the_conduction_band_bottom_percent": {"H 1s": 44, "Au 5d": 13, "the rest": 42}, "shares_of_the_highest_filled_state_percent": {"H 1s": 44, "Au 5d": 24, "the rest": 32}, "shares_of_the_lowest_empty_state_percent": {"H 1s": 52, "Au 5d": 15, "the rest": 33}}, "ground_state": {"method": "r²SCAN", "program": "our DFT code", "energy_above_hull_meV_per_atom": 4, "magnetic_order": "none"}, "notes_on_the_results": {"notes": ["The highest energy at which Rb 4p holds most of the states is −10.30 eV, and the next band begins 3.20 eV above that.", "The rest of the states lies in shells that aren't named, such as most elements' outer s, or in no orbital, as between the atoms. At the conduction-band bottom it is so large that the named shells are a poor description. Most metals' empty p shells aren't projected on, so their neighbours' counts and shares take in part of that weight.", "The remaining notes are on the crystal's structure and ground state.", "The crystal's relaxation began in space group Immm with 10 atoms in the primitive cell, and ended within 0.03 Å of the higher symmetry of space group I4/mmm."]}, "run_times": {"this_property": ["Our DFT code, r²SCAN single point with density of states (10 atoms, 6×6×6 k-mesh, 13×13×13 k-mesh for the density of states): 16 s on 16 vCPUs (Intel Xeon)."]}}